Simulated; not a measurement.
{"property": "hyperfine couplings of a paramagnetic defect, as ESR and ENDOR would see them", "host": "wurtzite ZnO", "formula": "ZnO", "defect": "N on a site of O next to a vacancy of Zn", "symbol": "N_O–v_Zn", "charge": 1, "spin_S": "1", "method": "Every coupling is calculated by DFT, and not measured, in the plane-wave PAW program VASP 6.6.1 (a patched build), with the tensors as in Szász, Hornos, Marsman and Gali (Phys. Rev. B 88, 075202). Each is under its method's name: the screened hybrid HSE06; DD-PBE0, an unscreened hybrid with a share of 1/ε∞ = 0.229 of exact exchange (with ε∞ from r²SCAN in our DFT code); the meta-GGA r²SCAN; or the GGA PBEsol. With less exact exchange a trapped carrier tends to spread further. The cell has 140 sites, on r²SCAN's lattice from our DFT code, with the Γ point alone, a cutoff of 400 eV and the PAW files N, O and Zn_GW. The starting structure and the spin came from an earlier search over sites, shapes and spins, in r²SCAN and HSE06 in our DFT code. HSE06 relaxed it at that spin, aiming at forces under 0.05 eV/Å. Each method was then made self-consistent at that one structure and spin, from HSE06's orbitals. To show the one k-point's error, which is probably smaller in the hybrids, PBEsol was also run on a 2×2×2 Monkhorst–Pack mesh. The contact term includes VASP's perturbative term for the core's polarisation at N and O, which VASP finds with a GGA's potential in every method. It leaves out the frozen core's polarisation at Zn. The calculation is scalar-relativistic, with no spin–orbit coupling, and so has no g shift and no orbital term. It has no vibrations either. Nuclear spins, moments and abundances are from EasySpin's table, after Stone (IAEA INDC(NDS)-0658 and 0650). For Zn the quadrupole moment is from Stone's later table (INDC(NDS)-0833).", "lab_check": "For nuclei other than transition-metal guests' own, the method passed its check against 73 measured couplings of 45 centres: HSE06's median error in a coupling's size was 7%, with 65 within 30%. DD-PBE0's was 7%, r²SCAN's 10% and PBEsol's 19%. HSE06's median error in 16 measured quadrupole couplings' sizes was 8%, and 58 of 71 centres had the point group of their source's model. Signs weren't checked, and many of the measured values were read from abstracts or from others' tables. Another 8 measured centres have no finished calculation.", "known_error": "In tests in HSE06 on a few centres, the largest coupling of the atom with the most spin changed by up to 7% in a cell twice as large (5 centres, in SiC, AlN, Si₃N₄ and HfO₂), by up to 3% with a higher cutoff and finer grids (9 centres), and by under 1% when relaxed further (10). In the first two of those tests, weaker couplings changed by up to 11% and 6%. All of those were at the Γ point. For five more centres in smaller cells of InGaZnO₄, In₂O₃ and ZnO, three of them at a mean-value point, the higher cutoff and finer grids changed none by over 4%. In narrower gaps the spin reaches further, and the errors are larger: for Se⁺ in Si, in PBEsol, 512 sites on a mesh changed the nearest Si's coupling by about 20%, and a weaker one by over a factor of two. Each PAW file was tested on a few small radicals or free ions, against all-electron X2C in PySCF in the same functional, with the coupling's operator by our own code. Each isotope below has VASP's error in a for the worst test with s-like spin, and for the worst with pure p or d spin, whose a comes from polarisation alone, where there was such a test. Those errors are percentages of the all-electron HSE06 value, and a positive one lies on the side away from zero. With p or d spin, much of r²SCAN's and PBEsol's difference from HSE06 in a is this error in the core's treatment, so b and the atoms' spins compare the functionals more fairly. The field gradients weren't tested in that way. Quadrupole couplings of B, Zn, Ga, Ge and In may be somewhat off. Searching 61 defects again, with three times the random moves, found a lower state at 7 of their 183 stable charges (4%).", "definitions": "Couplings are for H = S·A·I, with the state's whole spin S, and include the sign of the isotope's magnetic moment. The isotropic part a is the contact term. The axial part b is half of the dipolar principal value of largest size, so an axial tensor has a + 2b along its axis and a − b across it. At g = 2, 28.0 MHz splits a line by 1 mT. Vzz is the electric field gradient's principal value of largest size, and η is |Vxx − Vyy|/|Vzz|. In the methods other than HSE06, b and Vzz are from the principal values whose axes lie nearest to HSE06's. An atom's spin is the net spin, in electrons, of all the space that is nearer to it than to any other atom, so a vacancy's is shared among its neighbours. The parts by angular momentum are those within its PAW sphere, which misses much of a diffuse orbital and can take in some of a neighbour's. Places are in Å from the defect's middle. They and the axes are in the Cartesian frame of the primitive cell below. A small v is a vacancy.", "notes": ["A list of an atom's neighbours stops at twelve, so more can lie within its range of lengths."], "structure_in_HSE06": {"in_words": "One O lies 0.91 Å from a 4-fold site of Zn, with 1 N at 1.24 Å, 7 Zn at 2.68 to 3.43 Å and 4 O at 2.81 to 3.05 Å. One N lies on a 4-fold site of O, with 1 O at 1.24 Å and 3 Zn at 2.14 to 2.19 Å. A 4-fold site of O is empty, 1.87 Å from the O and 3.04 Å from the N. Those two atoms are 1.24 Å apart. A host's atom between the sites, with an empty site beside it, has sometimes just swung aside, with its bonds whole.", "atoms_as_element_x_y_z_spin": ["O 0.22 0.13 0.15 0.86", "N 1.41 -0.10 -0.10 0.87", "Zn 1.64 -2.09 0.65 0.05", "Zn 1.61 -0.04 -2.24 0.05", "Zn 3.20 0.96 0.61 0.05", "Zn -1.58 -2.28 0.71 0.00", "Zn -3.56 1.12 0.71 0.00", "Zn -1.59 -0.02 -2.53 0.00"]}, "spin_on_all_atoms_by_element": {"HSE06": {"N": 0.87, "O": 0.96, "Zn": 0.17}, "DD-PBE0": {"N": 0.86, "O": 0.96, "Zn": 0.17}, "r²SCAN": {"N": 0.84, "O": 0.97, "Zn": 0.19}, "PBEsol": {"N": 0.79, "O": 0.98, "Zn": 0.23}, "PBEsol on the mesh": {"N": 0.78, "O": 0.98, "Zn": 0.23}}, "isotopes": {"¹⁷O": {"I": "5/2", "γ/2π_MHz/T": -5.774, "Q_barn": -0.0256, "natural_abundance_percent": 0.038, "tests_on_radicals": {"with s-like spin": {"all_electron_a_in_HSE06_MHz": -275, "VASP's_error_percent": {"HSE06": 3, "r²SCAN": 15, "PBEsol": 6}}, "with pure p spin": {"all_electron_a_in_HSE06_MHz": -58.8, "VASP's_error_percent": {"HSE06": 5, "r²SCAN": 69, "PBEsol": 19}}, "VASP's_error_in_b_in_HSE06_percent": 2}}, "¹⁴N": {"I": "1", "γ/2π_MHz/T": 3.078, "Q_barn": 0.02044, "natural_abundance_percent": 99.632, "tests_on_radicals": {"with s-like spin": {"all_electron_a_in_HSE06_MHz": 127, "VASP's_error_percent": {"HSE06": 2, "r²SCAN": 13, "PBEsol": 5}}, "with pure p spin": {"all_electron_a_in_HSE06_MHz": 26.2, "VASP's_error_percent": {"HSE06": 6, "r²SCAN": 67, "PBEsol": 22}}, "VASP's_error_in_b_in_HSE06_percent": 3}}, "⁶⁷Zn": {"I": "5/2", "γ/2π_MHz/T": 2.669, "Q_barn": 0.122, "natural_abundance_percent": 4.1, "tests_on_radicals": {"with s-like spin": {"all_electron_a_in_HSE06_MHz": 577, "VASP's_error_percent": {"HSE06": -2, "r²SCAN": -1, "PBEsol": 0}}, "VASP's_error_in_b_in_HSE06_percent": 3}}}, "about_the_shells": "No symmetry was imposed on the runs. The approximate point group has those of the crystal's operations that keep the nearby atoms within 0.07 Å (0.2 Å in a flexible network, if its bonds match), and the main spins and their couplings within 15%, in HSE06 or on a mesh if one was run. Spins and tensors are averaged over it, since the supercell and its k-point often have less symmetry than the defect. Where they split like nuclei by more than that, the group found is too low. A shell is the nuclei of one element that lie about as far from the defect's middle and whose principal values match within about 5% of the largest, by symmetry or by chance. Its values are their mean, and its place, neighbours and axis are those of one of them. Only the defect's own atoms, those with the most spin and the most strongly coupled are given, and none that lies nearly as close to the defect's image in the next cell. The values are for one frozen structure, whose spin can be gathered on fewer atoms than ESR finds. A real centre that hops or tunnels between like distortions shows their average, and one on another of the host's sites may differ.", "approximate_point_group": "C1", "shells": [{"nucleus": "¹⁷O", "count": 1, "role": "the defect's own", "place_Å": "0.22 0.13 0.15", "from_the_nearest_atom_with_the_most_spin_Å": 1.24, "neighbours": "1 N at 1.24 Å", "spin_on_each_atom": {"HSE06": 0.858, "DD-PBE0": 0.856, "r²SCAN": 0.834, "PBEsol": 0.809, "PBEsol on the mesh": 0.812}, "spin_in_its_sphere_in_HSE06": {"s": 0.014, "p": 0.718}, "isotropic_a_MHz": {"HSE06": -36.9, "DD-PBE0": -34.5, "r²SCAN": -53.5, "PBEsol": -15.0, "PBEsol on the mesh": -14.7}, "core's_part_of_a_in_HSE06_MHz": 65.3, "axial_b_MHz": {"HSE06": 39.8, "DD-PBE0": 39.6, "r²SCAN": 38.6, "PBEsol": 35.8, "PBEsol on the mesh": 36.0}, "principal_values_in_HSE06_MHz": [-78.5, -74.7, 42.6], "axis_of_b_in_HSE06": "0.98 -0.13 -0.17", "quadrupole_coupling_eQVzz/h_MHz": {"HSE06": -5.77, "DD-PBE0": -5.79, "r²SCAN": -6.07, "PBEsol": -5.93, "PBEsol on the mesh": -5.86}, "η_in_HSE06": 0.07}, {"nucleus": "¹⁴N", "count": 1, "role": "the defect's own and the one with the most spin in HSE06", "place_Å": "1.41 -0.10 -0.10", "neighbours": "1 O at 1.24 Å and 3 Zn at 2.14 to 2.19 Å", "spin_on_each_atom": {"HSE06": 0.866, "DD-PBE0": 0.862, "r²SCAN": 0.841, "PBEsol": 0.786, "PBEsol on the mesh": 0.783}, "spin_in_its_sphere_in_HSE06": {"s": 0.018, "p": 0.561}, "isotropic_a_MHz": {"HSE06": 11.5, "DD-PBE0": 10.9, "r²SCAN": 23.4, "PBEsol": 7.14, "PBEsol on the mesh": 6.98}, "core's_part_of_a_in_HSE06_MHz": -23.3, "axial_b_MHz": {"HSE06": -12.1, "DD-PBE0": -12.0, "r²SCAN": -11.9, "PBEsol": -10.5, "PBEsol on the mesh": -10.4}, "principal_values_in_HSE06_MHz": [24.1, 23.1, -12.7], "axis_of_b_in_HSE06": "0.97 -0.16 -0.18", "quadrupole_coupling_eQVzz/h_MHz": {"HSE06": 1.88, "DD-PBE0": 1.88, "r²SCAN": 1.99, "PBEsol": 1.72, "PBEsol on the mesh": 1.67}, "η_in_HSE06": 0.11}, {"nucleus": "⁶⁷Zn", "count": 1, "place_Å": "1.64 -2.09 0.65", "from_the_nearest_atom_with_the_most_spin_Å": 2.14, "neighbours": "3 O at 1.92 to 1.95 Å and 1 N at 2.14 Å", "spin_on_each_atom": {"HSE06": 0.054, "DD-PBE0": 0.055, "r²SCAN": 0.058, "PBEsol": 0.067, "PBEsol on the mesh": 0.067}, "spin_in_its_sphere_in_HSE06": {"s": 0.009, "p": 0.022, "d": 0.017}, "isotropic_a_MHz": {"HSE06": 17.6, "DD-PBE0": 18.0, "r²SCAN": 18.8, "PBEsol": 23.7, "PBEsol on the mesh": 24.7}, "axial_b_MHz": {"HSE06": 3.08, "DD-PBE0": 3.13, "r²SCAN": 3.3, "PBEsol": 3.55, "PBEsol on the mesh": 3.54}, "principal_values_in_HSE06_MHz": [23.8, 14.7, 14.3], "axis_of_b_in_HSE06": "0.00 0.92 -0.39", "quadrupole_coupling_eQVzz/h_MHz": {"HSE06": 24.6, "DD-PBE0": 24.6, "r²SCAN": 24.3, "PBEsol": 24.0, "PBEsol on the mesh": 23.8}, "η_in_HSE06": 0.21}, {"nucleus": "⁶⁷Zn", "count": 1, "place_Å": "1.61 -0.04 -2.24", "from_the_nearest_atom_with_the_most_spin_Å": 2.16, "neighbours": "3 O at 1.92 to 1.94 Å and 1 N at 2.16 Å", "spin_on_each_atom": {"HSE06": 0.053, "DD-PBE0": 0.054, "r²SCAN": 0.057, "PBEsol": 0.066, "PBEsol on the mesh": 0.066}, "spin_in_its_sphere_in_HSE06": {"s": 0.008, "p": 0.022, "d": 0.016}, "isotropic_a_MHz": {"HSE06": 16.3, "DD-PBE0": 16.7, "r²SCAN": 17.7, "PBEsol": 22.8, "PBEsol on the mesh": 23.7}, "axial_b_MHz": {"HSE06": 3.1, "DD-PBE0": 3.14, "r²SCAN": 3.32, "PBEsol": 3.55, "PBEsol on the mesh": 3.54}, "principal_values_in_HSE06_MHz": [22.5, 13.5, 13.0], "axis_of_b_in_HSE06": "-0.05 0.00 1.00", "quadrupole_coupling_eQVzz/h_MHz": {"HSE06": 25.4, "DD-PBE0": 25.4, "r²SCAN": 25.2, "PBEsol": 24.8, "PBEsol on the mesh": 24.6}, "η_in_HSE06": 0.14}, {"nucleus": "⁶⁷Zn", "count": 1, "place_Å": "3.20 0.96 0.61", "from_the_nearest_atom_with_the_most_spin_Å": 2.19, "neighbours": "3 O at 1.93 to 1.96 Å and 1 N at 2.19 Å", "spin_on_each_atom": {"HSE06": 0.051, "DD-PBE0": 0.052, "r²SCAN": 0.055, "PBEsol": 0.065, "PBEsol on the mesh": 0.066}, "spin_in_its_sphere_in_HSE06": {"s": 0.008, "p": 0.018, "d": 0.014}, "isotropic_a_MHz": {"HSE06": 15.8, "DD-PBE0": 16.3, "r²SCAN": 18.0, "PBEsol": 24.7, "PBEsol on the mesh": 25.6}, "axial_b_MHz": {"HSE06": 2.46, "DD-PBE0": 2.49, "r²SCAN": 2.63, "PBEsol": 2.84, "PBEsol on the mesh": 2.84}, "principal_values_in_HSE06_MHz": [20.7, 13.8, 12.9], "axis_of_b_in_HSE06": "0.86 0.43 0.28", "quadrupole_coupling_eQVzz/h_MHz": {"HSE06": 22.7, "DD-PBE0": 22.7, "r²SCAN": 22.3, "PBEsol": 22.0, "PBEsol on the mesh": 21.7}, "η_in_HSE06": 0.26}, {"nucleus": "¹⁷O", "count": 1, "place_Å": "1.61 -1.92 -2.69", "from_the_nearest_atom_with_the_most_spin_Å": 3.18, "neighbours": "4 Zn at 1.93 to 2.00 Å", "spin_on_each_atom": {"HSE06": 0.015, "DD-PBE0": 0.016, "r²SCAN": 0.018, "PBEsol": 0.021, "PBEsol on the mesh": 0.02}, "spin_in_its_sphere_in_HSE06": {"s": 0.001, "p": 0.012}, "isotropic_a_MHz": {"HSE06": -3.88, "DD-PBE0": -3.91, "r²SCAN": -4.65, "PBEsol": -4.42, "PBEsol on the mesh": -4.82}, "core's_part_of_a_in_HSE06_MHz": 1.0, "axial_b_MHz": {"HSE06": -1.45, "DD-PBE0": -1.47, "r²SCAN": -1.65, "PBEsol": -1.75, "PBEsol on the mesh": -1.7}, "principal_values_in_HSE06_MHz": [-6.78, -2.45, -2.42], "axis_of_b_in_HSE06": "0.01 0.65 0.76", "quadrupole_coupling_eQVzz/h_MHz": {"HSE06": -0.61, "DD-PBE0": -0.61, "r²SCAN": -0.59, "PBEsol": -0.6, "PBEsol on the mesh": -0.61}, "η_in_HSE06": 0.33}, {"nucleus": "¹⁷O", "count": 1, "place_Å": "3.20 0.89 2.55", "from_the_nearest_atom_with_the_most_spin_Å": 3.34, "neighbours": "4 Zn at 1.94 to 1.98 Å", "spin_on_each_atom": {"HSE06": 0.014, "DD-PBE0": 0.014, "r²SCAN": 0.017, "PBEsol": 0.019, "PBEsol on the mesh": 0.019}, "spin_in_its_sphere_in_HSE06": {"s": 0.001, "p": 0.012}, "isotropic_a_MHz": {"HSE06": -3.68, "DD-PBE0": -3.75, "r²SCAN": -4.68, "PBEsol": -5.1, "PBEsol on the mesh": -5.27}, "core's_part_of_a_in_HSE06_MHz": 0.93, "axial_b_MHz": {"HSE06": -1.32, "DD-PBE0": -1.34, "r²SCAN": -1.54, "PBEsol": -1.62, "PBEsol on the mesh": -1.63}, "principal_values_in_HSE06_MHz": [-6.32, -2.41, -2.32], "axis_of_b_in_HSE06": "0.47 0.27 0.84", "quadrupole_coupling_eQVzz/h_MHz": {"HSE06": -0.53, "DD-PBE0": -0.53, "r²SCAN": -0.54, "PBEsol": -0.53, "PBEsol on the mesh": -0.47}, "η_in_HSE06": 0.72}, {"nucleus": "¹⁷O", "count": 1, "place_Å": "3.20 2.77 -0.06", "from_the_nearest_atom_with_the_most_spin_Å": 3.38, "neighbours": "4 Zn at 1.93 to 1.99 Å", "spin_on_each_atom": {"HSE06": 0.013, "DD-PBE0": 0.013, "r²SCAN": 0.016, "PBEsol": 0.018, "PBEsol on the mesh": 0.018}, "spin_in_its_sphere_in_HSE06": {"s": 0.001, "p": 0.011}, "isotropic_a_MHz": {"HSE06": -3.21, "DD-PBE0": -3.26, "r²SCAN": -4.16, "PBEsol": -4.54, "PBEsol on the mesh": -4.72}, "core's_part_of_a_in_HSE06_MHz": 0.86, "axial_b_MHz": {"HSE06": -1.22, "DD-PBE0": -1.24, "r²SCAN": -1.44, "PBEsol": -1.53, "PBEsol on the mesh": -1.48}, "principal_values_in_HSE06_MHz": [-5.64, -2.04, -1.94], "axis_of_b_in_HSE06": "0.46 0.89 -0.06", "quadrupole_coupling_eQVzz/h_MHz": {"HSE06": -0.67, "DD-PBE0": -0.68, "r²SCAN": -0.66, "PBEsol": -0.67, "PBEsol on the mesh": -0.64}, "η_in_HSE06": 0.63}], "zero_field_splitting": {"about": "It's for H = D(Sz² − S(S+1)/3) + E(Sx² − Sy²), and has only the electrons' magnetic dipole interaction, in one spin-polarised determinant. That leaves out spin–orbit coupling, which matters beside heavier atoms, or where two spins share one atom or a diatomic. It isn't corrected for spin contamination, which can change it by tens of per cent. A D or an E under about 150 MHz can be wholly the supercell's, and where E is near D/3, D's sign means little. Unless symmetry makes it zero, a small E beside a large D is rough, and is given only as a bound. It missed its check against 8 measured centres in diamond, SiC and h-BN: HSE06's median error in D's size was 42%, with 6 too large, and PBEsol's was 23%.", "D_MHz": {"HSE06": 35102, "DD-PBE0": 34667, "r²SCAN": 33788, "PBEsol": 27712}, "size_of_E_MHz": {"HSE06": "under 460", "DD-PBE0": "under 460", "r²SCAN": "under 450", "PBEsol": "under 390"}, "axis_in_HSE06": "0.97 -0.14 -0.17"}, "agreement_between_methods": {"about": "Each is against HSE06. The overlap is 1 − Σ|s − s′|/Σ(|s| + |s′|) over all atoms, and is 1 where their spins are the same. The counts and the mean are over the shells above that have a principal value of 5 MHz or more in HSE06, and the mean is of the changes' sizes, in the principal value whose axis lies nearest to that of HSE06's largest. DD-PBE0 has nearly HSE06's share of exact exchange in this host, so their agreement is little test.", "DD-PBE0": {"overlap_of_the_atoms'_spins": 1.0, "shells_with_the_same_sign_of_a": "8 of 8", "same_strongest_shell": true, "mean_change_in_the_largest_principal_value_percent": 2}, "r²SCAN": {"overlap_of_the_atoms'_spins": 0.98, "shells_with_the_same_sign_of_a": "8 of 8", "same_strongest_shell": true, "mean_change_in_the_largest_principal_value_percent": 20}, "PBEsol": {"overlap_of_the_atoms'_spins": 0.94, "shells_with_the_same_sign_of_a": "8 of 8", "same_strongest_shell": true, "mean_change_in_the_largest_principal_value_percent": 31}}, "host_crystal": {"space_group": "P6_3mc", "primitive_cell_Å": ["3.2354 0.0000 0.0000", "-1.6177 2.8020 0.0000", "0.0000 0.0000 5.2115"], "supercell_matrix": [[2, 4, -1], [1, -3, -1], [-4, -3, -1]], "nearest_image_Å": 12.4}, "run_times": ["a rough start in PBEsol or PBEsol+U, an HSE06 relaxation, and the couplings in HSE06 and then in the three other methods, and in PBEsol on a mesh, in VASP (139 atoms): 8,630 s on 32 vCPUs (AMD EPYC)."]}